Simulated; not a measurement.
{"formula": "Ca2Zr3O8", "space_group": "C2/m", "property": "point defect", "of": {"defect": "interstitial O"}, "method": {"name": "r²SCAN supercell at one k-point, searched from several starting structures in PBEsol, relaxed in VASP, given its energies by single points in our DFT code, corrected for its size, and set against HSE06's band edges", "program": "VASP 6.6.1 for the supercells' structures, with our DFT code for their energies, our DFT code for the band edges and the permittivity, and pydefect 0.10.1 for the correction", "known_error": "This sort of defect wasn't checked systematically, but donors' levels deeper than 0.1 eV were 0.4 eV from measured ones on average, and anion vacancies' 0.6 eV; formation energies were 0.5 eV off for Schottky and Frenkel pairs, nearly all in halides, and a like calculation of neutral oxygen vacancies was 0.8 eV off. All those tests but the oxygen vacancies' had VASP's energies for the supercells, and not our DFT code's. The cells weren't relaxed again in our DFT code, which would usually change the energies only slightly. A capture's relaxation and emission peak are more sensitive to that."}, "notes": ["Charges from +4 to −2 were calculated, in a supercell of 65 atoms whose images lie 9.7 Å apart. There, at one mean-value k-point, away from Γ, VASP relaxed 22 defect structures with PBEsol, and then, with r²SCAN, the best at each charge that the defect held. A relaxation stops, often at its first step in the second functional, once it is predicted to gain under 4 meV more in the first or 8 meV in the second, and that gain is counted. One that runs out of steps may have up to 50 meV left. The size correction (after Kumagai and Oba) uses a static permittivity of 10.7 to 19.2 by axis.", "The remaining notes are on the crystal's structure and ground state.", "The gap in r²SCAN is typically 20 to 30% too narrow, by our tests."], "caution": "Some of these results are doubtful; see the notes after them.", "values": {"host_band_gap_eV": 5.39, "stable_charges": [2, 1, 0, -1, -2], "transition_levels": [{"charges": "+2/+1", "above_valence_band_eV": 1.03, "below_conduction_band_eV": 4.36}, {"charges": "+1/0", "above_valence_band_eV": 1.2, "below_conduction_band_eV": 4.2}, {"charges": "0/-1", "above_valence_band_eV": 2.86, "below_conduction_band_eV": 2.53}, {"charges": "-1/-2", "above_valence_band_eV": 3.04, "below_conduction_band_eV": 2.36}], "formation_energy_with_fermi_level_at_valence_band_top_eV": {"+2": -0.23, "+1": 0.8, "0": 1.99, "-1": 4.85, "-2": 7.89}, "formation_energy_with_fermi_level_in_mid_gap_eV": 1.99, "growth_for_these_energies": {"favours_the_defect": "most", "chemical_potentials_from_elements_at_0_K_eV": {"O": -1.1}, "in_equilibrium_with": ["the phases into which the crystal would decompose, in its place", "O₂ gas at 1000 K and 1 bar"]}, "opposite_growth": {"chemical_potentials_from_elements_at_0_K_eV": {"O": -5.43}, "in_equilibrium_with": ["the phases into which the crystal would decompose, in its place", "solid Ca₂Zr₇O₁₆ (structure by analogy)", "solid CaZrO₃ from the Materials Project", "solid ZrO (structure by analogy)"], "adds_to_formation_energy_eV": 4.33}, "unpaired_electrons": {"+2": 0, "+1": 1, "0": 0, "-1": 1, "-2": 0}, "capture_of_a_carrier": {"charge_before": -1, "captures": "hole", "zero_phonon_line_eV": 2.86, "relaxation_energy_eV": null, "mean_phonon_energy_meV": null, "huang_rhys_factor": null, "classical_barrier_to_nonradiative_capture_eV": null, "emission_peak_if_radiative_eV": null, "emission_width_at_300_K_eV": null}}, "structure": {"cell": {"a": 11.301, "b": 6.514, "c": 5.422, "beta": 111.2}, "sites": [["Ca", "4i", 0.2799, 0, 0.849], ["Zr", "2a", 0, 0, 0], ["Zr", "4h", 0, 0.2639, 0.5], ["O", "4i", 0.1017, 0, 0.4138], ["O", "4i", 0.3968, 0, 0.5687], ["O", "8j", 0.1109, 0.2185, 0.8974]], "relaxed_in": "r²SCAN", "starting_structure": "a calculated one from the Open Quantum Materials Database"}, "ground_state": {"method": "r²SCAN", "program": "our DFT code", "energy_above_hull_meV_per_atom": 59, "magnetic_order": "none"}, "notes_on_the_results": {"notes": ["Aligned by the mean electrostatic potential, HSE06's valence-band top lies 0.72 eV below r²SCAN's, and its conduction-band bottom 0.36 eV above r²SCAN's, whose gap is 4.32 eV with the supercell's settings. Unless it is said below, a deep level stays put while those edges move, so its depth changes by that edge's shift.", "The formation energies and levels are from single points in our DFT code with r²SCAN, at the same k-point, on the structures that VASP relaxed: the perfect cell's and the defect's at charges of +3, +2, +1, 0, −1 and −2. The elements' energies are our DFT code's too, as the chemical potentials are. The structures, the spins, the orbitals that decide which states count and the relaxation that follows a capture are VASP's. So are r²SCAN's own gap and band edges above, and the energy by which the perfect crystal traps a carrier, which therefore compares only roughly with the energies here.", "At a charge of −2, it has 2 Zr at 1.97 to 2.05 Å, 1 Ca at 2.15 Å and 1 O at 2.35 Å, and one O atom has moved 0.9 Å away from it. At a charge of −1, with one unpaired electron and 85% of the atoms' spin on two O, it has 2 O at 2.08 to 2.50 Å, 2 Zr at 2.10 to 2.17 Å and 1 Ca at 2.52 Å, and one O atom has moved 1.1 Å away from it. At a charge of 0, it has 1 O at 1.51 Å, and one O atom has moved 0.9 Å away from it. At a charge of +1, with one unpaired electron and 85% of the atoms' spin on two O, it has 1 O at 1.36 Å. At a charge of +2, it has 2 O at 1.49 Å.", "These energies put the crystal 59 meV per atom above its competing phases of other formulas, so it is taken as level with them, which narrows the chemical potentials' range or fixes them. From its element at 0 K, whatever else that would form, it costs 1.10 eV less.", "At a charge of −1 the defect can capture a hole from the valence-band top, which frees 2.86 eV. The energy that the atoms then give to phonons is uncertain, since before they move the captured carrier may lie partly in a band, so it isn't given, and nor is what follows from it. Any error in HSE06's gap passes into these energies. The hole is taken from its band's edge, though by this method it first traps itself in this crystal, by 0.78 eV, which would lower the zero-phonon line by as much.", "Not every starting structure settled in the search for a distortion that traps a hole at a charge of −2, so a lower state at a charge of −1 may have been missed.", "These further numbers aren't settled. At a charge of −1 the search for a trapped hole found one that is bound by 3.22 eV, but without the hole that structure relaxes in PBEsol to 0.48 eV below the counted one at −2. The distortion that traps the hole costs 0.94 eV, so that its light would peak at 1.24 eV.", "These numbers aren't settled, and are only for information. With the Fermi level at the valence-band top, the formation energy came out at 0.19 eV at a charge of +3.", "O₂ is taken as no richer than at 1000 K and 1 bar, and all else is at 0 K. With the Fermi level less than 0.12 eV above the valence-band top, or less than 1.45 eV below the conduction-band bottom, its energy is below zero, so it would form until it had pushed the Fermi level back. No growth is in equilibrium with so unstable a crystal. Its own atoms' chemical potentials are on average 0.06 eV higher than those that are used, and one element's may be many times that, which would shift the formation energies, but not the levels.", "The charges +1 and −1 are stable by 0.09 eV at most, which is within this method's error, so they may not all be stable. Each charge's spin was chosen at a k-point that splits degenerate levels, and in PBEsol unless another came close there, so a higher one may be the true one. Only its likeliest places were calculated, so a lower one may have been missed. Only the nearest neighbours are listed, so longer bonds may be left out. HSE06 often makes so wide a gap too narrow, by a few tenths of an eV or, in the widest, by over 2 eV, so levels may lie further from one edge or both than is given, and one just inside the true gap may be missed. The edges' error also passes into the formation energies of charged states, and of those with a shallow or localised carrier.", "The remaining notes are on the crystal's structure and ground state.", "Learned potentials relaxed some other structures of this formula and put them higher, and DFT didn't calculate them, so one may still be lower."]}, "run_times": {"this_property": ["Our DFT code, r²SCAN single point, 8 runs: from 6 s (13 atoms, 60 k-points) to 1.8 min (66 atoms, 1 k-point, spin-polarised, charged cell) on 4 vCPUs (Intel Xeon), summing to 7.2 min.", "Our DFT code, HSE06 single point with band energies (13 atoms, 30 k-points, bands at 6 k-points): 40 s on 16 vCPUs (AMD EPYC).", "Our DFT code, r²SCAN single point with band energies (13 atoms, 135 k-points, bands at 4 k-points): 13 s on 4 vCPUs (Intel Xeon 6975P-C).", "Our DFT code, r²SCAN DFPT Γ-point phonons, permittivity and Born charges with their ground state (13 atoms, 60 k-points, further k-points of its own for the field's response): 16 s on 16 vCPUs (AMD EPYC).", "pydefect, finite-size charge corrections, 32 runs: 2 to 8 s each on 4 vCPUs, summing to 93 s.", "Its runs, timed or not, include those on the perfect crystal, and any on an element, but not those behind its hull of competing phases."]}}